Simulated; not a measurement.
{"property": "capture of carriers at a defect's level", "host": "wurtzite ZnO", "formula": "ZnO", "space_group": "P6_3mc", "defect": "F on a site of O next to an interstitial H", "symbol": "F_O–H_i", "level": "(+1/0)", "series": ["Capture at the levels of F_O–H_i in wurtzite ZnO", "Capture at the (+1/0) level of F_O in wurtzite ZnO, alone and with a neighbouring defect", "Capture at the (+1/0) level of H_i in wurtzite ZnO, alone and with a neighbouring defect"], "method": "Every value is calculated by DFT, and not measured, in our plane-wave PAW DFT code. Each is under its method's name: the screened hybrid HSE06; DD-r²SCAN, which is r²SCAN with a share of 1/ε∞ = 0.229 of unscreened exact exchange; the middle-range hybrid HISS; or plain r²SCAN, whose gap is too narrow. The cell has 140 sites, on r²SCAN's lattice, with one mean-value k-point and smooth cutoffs centred on 510 eV (HSE06 and HISS) and 570 eV (DD-r²SCAN and r²SCAN). Each charge's start came from a search of many sites, shapes and spins in r²SCAN and HSE06, on an earlier build. HSE06 relaxed those starts. To find two states that a downhill path joins, one charge's structure is then given the other charge and relaxed. Each method relaxed both states at those spins, and followed each along the line through the minima, with closed shells kept unpolarised. Lower electronic states were searched for at both minima's structures, and not at the other points. The points take a looser SCF tolerance than the default, which moved a test's energy by under 0.2 meV. Where the carrier leaves its orbital on the defect, the difference of the two curves is extended as a straight line. Levels have Kumagai and Oba's correction (Phys. Rev. B 89, 195205), and count from that method's own band edges. The ions beyond the cell are added, as a second vibration that a point charge displaces, to the relaxation energies, Huang–Rhys factors, light, barriers and cross-sections. Cross-sections follow Alkauskas, Yan and Van de Walle (Phys. Rev. B 90, 075202), on each method's anharmonic curves. All take HSE06's electron–phonon coupling with the bands within 26 meV of the edge, uncorrected for the cell's charge, and a point charge's Sommerfeld factor at HSE06's harmonic mean mass. That analysis is by our own code. There is no spin–orbit coupling, dispersion term, vibrational entropy or narrowing of the gap by vibrations.", "lab_check": {"result": "This kind missed most of the marks that were set before it was compared with measurements. Only its levels passed. The figures are HSE06's, mostly for Si, Ge and GaN, and no gate oxide or silicon nitride was checked.", "levels": "Passed in HSE06 and DD-r²SCAN, and missed in the other two. 55 of 57 were found, and missed by 0.13 eV on average (10% of the gap), and by up to 0.67. DD-r²SCAN's missed by 0.13, HISS's by 0.18 and r²SCAN's by 0.28. Differences within a host missed by 0.14 eV, which is 90% of their mean size, though those over 0.2 eV had the right sign in 93% of pairs. The only three in oxides (Ga₂O₃ and ZnO) were all about 0.4 eV too shallow (34 to 71% of their depth). HSE06's gaps of GaN and AlN are 8% too narrow, and the other hybrids' 5 to 16% too wide. Oxides' gaps may be further off.", "relaxation_energies": "Missed. 20 were too large by 0.17 eV on average (53% of the measured mean), as an offset and not a factor, and the other hybrids' were larger still. In GaN about 0.07 eV of that comes from how the measured ones are defined. Changes within a host were good to 28%, and those over 0.1 eV had the right sign in 96% of pairs. Ten phonon energies were 37% too low, largely as they leave out the ions beyond the cell.", "light": "Missed. All 16 energies were too low, by 0.45 eV on average (17%; DD-r²SCAN's missed by 12% and HISS's by 11%) and by up to 1.3 in ZnO, though changes over 0.2 eV within a host all had the right sign. Ten widths in GaN were within 11% on average, but their order was unreliable.", "cross_sections": "Missed badly. 30 of 44 got a value. The 16 that release under three times their relaxation energy were off by a median factor of 10, and by up to 10⁵. The other 14 were off by a median factor of about 6,000, and by up to 10¹⁰ or more, nearly all too low, as were all 7 at attractive centres.", "barriers": "Missed. The cross-sections' own had a value for only 11, which missed by 0.02 eV on average, or as much as their size. Of the 16 classical barriers on the curves, 8 were under 0.1 eV, and the rest were 0.12 to 2.3 eV. So a high barrier or a small cross-section here doesn't show that the real capture is slow."}, "known_error": "A random sample, of 69 levels of 25 defects, was repeated in HSE06 in a cell about twice as large, at one k-point. In gaps over 2 eV the levels moved by 0.3% of the gap on average, the relaxation energies by 1.5% of their mean and the barriers by 5% of theirs. In narrower gaps those were 1.3%, 7% and 27%, the last mostly in a few cases. Cross-sections typically moved under twofold, but at worst by over 10⁵ (in Ge). By the later, fuller set of those repeats, about one in nine distances between the minima, and one in seven Huang–Rhys factors, moved by 10% or more. Searching 26 crossings in all coordinates changed their barriers by about 20% of their mean, and lowered 5 by over 0.1 eV. In a small cell, VASP's HSE06 repeated 172 sums of the two relaxation energies to 0.3% of their mean in the wider gaps, and to 0.5% in the narrower. In one more it ended in another electronic state, and was 55% higher. A barrier that rests on an extended curve is rough. Searching 61 defects again, with three times the random moves, found a lower state at 7 of their 183 stable charges (4%).", "definitions": "Q is the mass-weighted distance along the straight line from the higher charge's minimum (x = 0) to the lower's (x = 1). A charge's relaxation energy is its energy at the other's structure above its own minimum. Its phonon energy is from the cell's curvature along Q about that minimum, and its Huang–Rhys factor counts the phonons in its relaxation. A barrier on the curves is the least classical energy at which the two states meet, with the carrier at its band's edge. Tunnelling or a crossing off the line can make a real activation energy far lower, and a repulsive centre's field adds to it. Marcus's is (released − λ)²/4λ, for the mean relaxation energy λ, where the two are within twofold. A capture is inverted if it releases more than the final charge's relaxation energy. Light's energies are vertical ones, between the level and that band's edge. They're given where they lie in the gap and both charges keep the carrier on the defect, and don't show that it glows. A width is at half height, for a Gaussian. It takes one vibration along the line for all those in the cell, and so is narrower than they would give wherever soft and stiff ones both take part. A cross-section is for direct capture by many phonons alone, into one final structure, and is the coefficient over √(3kT/m), with the density-of-states mass. It leaves out capture through excited or hydrogen-like states, other vibrations, Auger capture and light, so a real one can be far larger. The carrier is taken to be in its band, though many oxides trap holes by themselves. A host's atom between the sites, with an empty site beside it, has sometimes just swung aside by about 1 Å, with its bonds whole. A small v is a vacancy.", "notes_with_values_in_HSE06_unless_they_name_another_method": ["Some of these results are doubtful; see the notes after them."], "band_gap_eV": {"HSE06": 2.54, "DD-r²SCAN": 3.35, "HISS": 3.46, "r²SCAN": 1.26}, "level_above_valence_band_eV": {"HSE06": 1.18, "DD-r²SCAN": 1.57, "HISS": 1.63, "r²SCAN": 0.35}, "distance_between_the_minima_u½Å": {"HSE06": 4.06, "DD-r²SCAN": 5.25, "HISS": 5.14, "r²SCAN": 3.93}, "longest_move_of_an_atom_Å": {"HSE06": 0.69, "DD-r²SCAN": 1.02, "HISS": 1.02, "r²SCAN": 0.69}, "part_of_each_relaxation_energy_from_ions_beyond_the_cell_eV": 0.21, "states": [{"charge": 1, "net_spin_μB": 1, "structure_in_HSE06": "One F lies on a 4-fold site of O, with 4 Zn at 2.12 to 2.21 Å and 1 H at 2.36 Å. One H lies between the sites, with 3 Zn at 2.00 to 2.13 Å, 3 O at 2.22 to 2.34 Å and 1 F at 2.36 Å. Those two atoms are 2.36 Å apart.", "relaxation_is_a_rough_one_from_an_extended_curve_in": "r²SCAN", "relaxation_energy_eV": {"HSE06": 1.06, "DD-r²SCAN": 1.33, "HISS": 1.48, "r²SCAN": 0.71}, "phonon_energy_meV": {"HSE06": 24, "DD-r²SCAN": 25, "HISS": 26, "r²SCAN": 22}, "Huang_Rhys_factor": {"HSE06": 39.0, "DD-r²SCAN": 48.0, "HISS": 53.0, "r²SCAN": 26.0}}, {"charge": 0, "net_spin_μB": 0, "structure_in_HSE06": "One F lies 0.76 Å from a 4-fold site of O, with 3 Zn at 1.98 to 2.22 Å and 1 H at 2.24 Å. One H lies between the sites, with 2 Zn at 1.62 to 1.70 Å. Those two atoms are 2.24 Å apart.", "relaxation_energy_eV": {"HSE06": 1.2, "DD-r²SCAN": 1.41, "HISS": 1.61, "r²SCAN": 0.77}, "phonon_energy_meV": {"HSE06": 24, "DD-r²SCAN": 20, "HISS": 22, "r²SCAN": 18}, "Huang_Rhys_factor": {"HSE06": 45.0, "DD-r²SCAN": 63.0, "HISS": 68.0, "r²SCAN": 34.0}}], "electron_capture": {"reaction": "F_O–H_i(+1) + e⁻ → F_O–H_i(0)", "centre": "attractive", "energy_released_eV": {"HSE06": 1.36, "DD-r²SCAN": 1.78, "HISS": 1.84, "r²SCAN": 0.91}, "barrier_on_the_curves_eV": {"HSE06": 0.01, "DD-r²SCAN": 0.05, "HISS": 0.01, "r²SCAN": 0.01}, "Marcus's_barrier_eV": {"HSE06": 0.01, "DD-r²SCAN": 0.03, "HISS": 0.01, "r²SCAN": 0.01}, "emitted_light_eV": {"HSE06": 0.16, "DD-r²SCAN": 0.36, "HISS": 0.23, "r²SCAN": 0.13}, "absorbed_light_that_frees_the_carrier_eV": {"HSE06": 2.43, "DD-r²SCAN": 3.1, "HISS": 3.32}, "doubts_on_the_cross_section": "A value over 1.7e-13 cm² passes what s-wave scattering allows at 300 K, so it only shows that the capture is very fast.", "direct_multiphonon_cross_section_at_300_K_cm²": {"HSE06": 1.3e-12, "r²SCAN": 1.4e-12}, "in_HSE06": {"coupling_eV_per_u½Å": 0.094, "coupling_taken_at": "F_O–H_i(0)", "Sommerfeld_factor_at_300_K": 8.9, "coefficient_at_300_K_cm³_per_s": 3.1e-05, "cross_section_cm²": {"150 K": 2.6e-12, "450 K": 8.2e-13}, "its_activation_energy_near_300_K_eV": -0.03}}, "hole_capture": {"reaction": "F_O–H_i(0) + h⁺ → F_O–H_i(+1)", "centre": "neutral", "energy_released_eV": {"HSE06": 1.18, "DD-r²SCAN": 1.57, "HISS": 1.63, "r²SCAN": 0.35}, "barrier_rests_on_an_extended_curve_in": "HSE06, DD-r²SCAN and HISS", "barrier_on_the_curves_eV": {"HSE06": 0.0, "DD-r²SCAN": 0.02, "HISS": 0.0, "r²SCAN": 0.06}, "Marcus's_barrier_eV": {"HSE06": 0.0, "DD-r²SCAN": 0.01, "HISS": 0.0, "r²SCAN": 0.05}, "emitted_light_eV": {"HSE06": 0.12, "DD-r²SCAN": 0.25, "HISS": 0.14}, "absorbed_light_that_frees_the_carrier_eV": {"HSE06": 2.39, "DD-r²SCAN": 2.99, "HISS": 3.23, "r²SCAN": 1.13}, "direct_multiphonon_cross_section_at_300_K_cm²": {"HSE06": 7.8e-15, "r²SCAN": 8.4e-16}, "in_HSE06": {"coupling_eV_per_u½Å": 0.013, "coupling_taken_at": "F_O–H_i(+1)", "Sommerfeld_factor_at_300_K": 1.0, "coefficient_at_300_K_cm³_per_s": 7e-08, "cross_section_cm²": {"150 K": 1.2e-14, "450 K": 5.8e-15}, "its_activation_energy_near_300_K_eV": -0.02}}, "agreement_between_methods": {"the_level_lies": {"in the gap's lower half": "HSE06, DD-r²SCAN, HISS and r²SCAN"}, "the_lower_barrier_on_the_curves_is": {"neither, within 0.05 eV or both too high": "HSE06, DD-r²SCAN and HISS", "the electron's": "r²SCAN"}, "the_electron's_capture_is": {"inverted": "HSE06, DD-r²SCAN, HISS and r²SCAN"}, "the_hole's_capture_is": {"inverted": "HSE06, DD-r²SCAN and HISS", "not inverted": "r²SCAN"}, "range_of_λ_among_the_hybrids_as_percent_of_its_mean": 30}, "atoms_in_HSE06": {"orbital_that_takes_the_carrier": "By Löwdin's projections at x = 0.5 and one k-point, which can make like atoms differ, it has 40% on H1 (mostly s), 9% on O1 (mostly p), 8% on O5 (mostly p), 8% on O2 (mostly p), 6% on O4 (mostly p) and 5% on Zn1 (mostly s), and 4% on the half of the atoms that is furthest from the defect.", "bonds_and_near_distances_that_change_most_Å_from_+1_to_0": ["Zn1–F1 2.215 → 2.836", "Zn1–H1 2.004 → 1.623", "Zn2–H1 2.008 → 1.700", "Zn5–F1 2.148 → 1.987", "Zn3–F1 2.116 → 1.978", "Zn1–O5 1.935 → 1.992"], "columns": "atom | place at x = 0, in Å from the defect's middle | move to x = 1, in Å | moments at x = 0 and 1, in μB | Bader charges likewise", "nearest_atoms": ["F1 | -0.80 0.46 -0.73 | -0.16 0.55 -0.32 | 0.03 0.00 | -0.81 -0.82", "H1 | 0.80 -0.46 0.73 | -0.47 0.21 -0.46 | 0.39 0.00 | -0.06 -0.43", "Zn1 | -0.69 -1.61 0.03 | 0.07 0.05 0.05 | 0.06 0.00 | 1.31 1.19", "Zn2 | 1.05 1.41 0.04 | -0.10 -0.10 -0.01 | 0.06 0.00 | 1.31 1.27", "Zn3 | -2.51 1.45 0.03 | -0.03 0.06 0.00 | 0.00 0.00 | 1.32 1.32", "Zn4 | 2.52 -1.46 -0.03 | -0.06 0.02 -0.01 | 0.04 0.00 | 1.31 1.31", "Zn5 | -0.73 0.42 -2.88 | -0.02 0.03 -0.07 | 0.00 0.00 | 1.33 1.33", "O1 | -0.74 -1.46 1.98 | -0.02 -0.08 0.11 | 0.08 0.00 | -1.28 -1.31", "O2 | 0.90 1.37 1.98 | 0.02 0.03 0.05 | 0.08 0.00 | -1.28 -1.30", "O3 | 2.52 -1.46 1.97 | -0.02 0.00 -0.01 | 0.05 0.00 | -1.29 -1.30", "O4 | 2.55 0.42 -0.69 | 0.04 0.01 0.00 | 0.06 0.00 | -1.28 -1.30", "O5 | 0.91 -2.42 -0.69 | 0.04 -0.10 0.01 | 0.06 0.00 | -1.28 -1.31"]}, "curves_in_HSE06": {"columns": "x | Q in u½Å | the cell's energy in eV above its own minimum, of F_O–H_i(+1) | of F_O–H_i(0). Brackets mark a point that the curve leaves out, as one charge's electrons are changing their state there or before it, and a dash one that wasn't obtained.", "points": ["-1.05 | -4.27 | 2.683 | (4.595)", "-0.85 | -3.47 | 1.474 | (3.363)", "-0.63 | -2.57 | 0.671 | 2.445", "-0.37 | -1.52 | 0.194 | 1.727", "0.00 | 0.00 | 0.000 | 0.996", "0.17 | 0.68 | 0.029 | 0.724", "0.33 | 1.35 | 0.109 | 0.482", "0.50 | 2.03 | 0.234 | 0.279", "0.67 | 2.71 | 0.401 | 0.126", "0.83 | 3.38 | 0.609 | 0.031", "1.00 | 4.06 | 0.855 | 0.000", "1.35 | 5.49 | (1.437) | 0.130", "1.76 | 7.17 | – | 0.567", "2.20 | 8.93 | – | 1.350", "2.63 | 10.70 | – | 2.663"]}, "host_crystal": {"primitive_cell_Å": ["3.2354 0.0000 0.0000", "-1.6177 2.8020 0.0000", "0.0000 0.0000 5.2115"], "supercell_matrix": [[2, 4, -1], [1, -3, -1], [-4, -3, -1]], "nearest_image_Å": 12.4, "means_over_directions_in_r²SCAN": {"optical_permittivity": 4.36, "static_permittivity": 9.08, "mean_longitudinal_optical_phonon_meV": 70}, "masses_of_one_band_and_valley_in_HSE06": {"electron": {"density_of_states": 0.25, "harmonic_mean": 0.25}, "hole": {"density_of_states": 1.7, "harmonic_mean": 0.7}}}, "notes_on_the_results": {"notes_with_values_in_HSE06_unless_they_name_another_method": ["F_O–H_i(+1) is never the lowest charge (a negative U), by at least 1.24 eV: +2 and 0 are equal at 2.43 eV from the valence band's edge.", "In the search for starts this pair at +1 and 0 lay above its separated parts at every Fermi level, so there it isn't bound, and would last only while they can't move.", "In HSE06, DD-r²SCAN, HISS and r²SCAN an atom moves by over 0.6 Å, so one straight vibration describes the change only roughly.", "In DD-r²SCAN and HISS an atom ended over 0.25 Å from its start, so the values are for another structure than HSE06's."]}, "run_times": ["HSE06 relaxation and search for lower electronic states in our DFT code, 3 runs (141 atoms): 23 to 27 s each on one H100.", "HSE06 in our DFT code: both charges' relaxations, the points of both curves, and the searches for lower electronic states (141 atoms): 173 s on one H100.", "HSE06 relaxation of the perfect supercell, and band edges in the primitive cell, in our DFT code (140 atoms): 13 s on one H200.", "HSE06 electron–phonon couplings with the band edges in our DFT code (141 atoms): 110 s on one H100.", "DD-r²SCAN in our DFT code: both charges' relaxations, the points of both curves, and the searches for lower electronic states (141 atoms): 250 s on one H100.", "DD-r²SCAN relaxation of the perfect supercell, and band edges in the primitive cell, in our DFT code (140 atoms): 16 s on one H100.", "HISS in our DFT code: both charges' relaxations, the points of both curves, and the searches for lower electronic states (141 atoms): 258 s on one H100.", "HISS relaxation of the perfect supercell, and band edges in the primitive cell, in our DFT code (140 atoms): 26 s on one H200.", "r²SCAN in our DFT code: both charges' relaxations, the points of both curves, and the searches for lower electronic states (141 atoms): 855 s on 32 vCPUs (AMD EPYC 9755).", "r²SCAN relaxation of the perfect supercell, and band edges in the primitive cell, in our DFT code (140 atoms): 19 s on 32 vCPUs (AMD EPYC 9755)."]}